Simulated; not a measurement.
{"material": "amorphous La₀.₅Sm₀.₅O₁.₀₉N₀.₂₇ on Si", "family": "amorphous insulators on silicon, germanium and other cubic channels", "design": {"channel": "Si", "host": "La", "guest": "Sm", "share": 0.5, "nitrogen": 0.2}, "what": "one cell of amorphous La₀.₅Sm₀.₅O₁.₀₉N₀.₂₇", "formula": "La19Sm19N10O42", "method": "Quenched from the melt with the learned potential PET-MAD, which also gave the vibrations, and relaxed with its cell in r²SCAN (our DFT code). The gap with vibrations is from one snapshot, so its difference from the gap at rest is noisy. A gap is at Γ. It passes over one filled level for every 20 anions, and up to as many empty ones that are spread over fewer than ten atoms. The optical permittivity is from r²SCAN in VASP.", "check_against_measurements": {"summary": "This method failed its check, against internal photoemission from one group on 12 channels and photoemission from seven groups on silicon. Between channels, a change in the insulator's conduction edge over the channel's valence edge was 0.68 eV off (root mean square), where 0.5 was allowed and predicting no change gives 0.70. A change of insulator was 0.69 eV off for electrons, against 0.64, and 0.87 for holes, against 0.92. Without silica, both were about twice as far off as predicting no change. Against internal photoemission, the conduction edges of insulators other than silica lay 0.5 eV too low on silicon, on average, and 0.5 eV too high on germanium. Barriers for holes were 0.7 eV too high on average, and Al₂O₃'s and HfO₂'s on silicon 0.9 to 2.3 eV too high. Nine of the alloy channels weren't compared, SiGe among them. The channel's gap, which the barrier for electrons subtracts, is unchecked, as are the density, the permittivity and the bonds.", "properties": {}}, "known_limit": "Where our DFT code holds a lanthanide's 4f shell in the core, it uses pslibrary's PAW files with an added f projector. That projector was set by agreement with VASP, so a repeat in VASP isn't wholly independent.", "caveats": ["The learned potential treated Sm as Y. DFT has Sm with its 4f shell in the core, so the edges leave out any 4f levels.", "By our own rule, a cell is partly crystallised if its cations' strongest Bragg peak is over half a perfect crystal's. Glassy ones have 0.15 to 0.4 of it, and some lie between.", "The hybrid's gaps of these glasses can miss those of real films by about 2 eV either way. Silica's is 9.9 eV against a measured 8.9 (Afanas'ev and Stesmans, 2000)."], "quench_ps": 14.1, "partly_crystallised": false, "density_g_cm3": 6.636, "optical_permittivity_zz": 4.751, "gap_ev": {"r2scan": 2.477, "hse06": 3.153, "dielectric_dependent_pbe0": 3.599, "dielectric_dependent_pbe0_with_vibrations": 3.561}, "cations": {"La": {"anions_around": 5.947, "median_bond_angstrom": 2.463}, "Sm": {"anions_around": 5.579, "median_bond_angstrom": 2.365}}, "largest_force_left_ev_angstrom": 0.031, "structure_from_learned_potential": {"lattice_angstrom": [[11.471, 0.0, 0.0], [0.0, 11.471, 0.0], [0.0, 0.0, 11.471]], "sites_fractional": [["O", 0.4974, 0.7595, 0.3942], ["O", 0.1461, 0.733, 0.0092], ["Sm", 0.0177, 0.4281, 0.5147], ["La", 0.0016, 0.2996, 0.2378], ["N", 0.1145, 0.1281, 0.2193], ["La", 0.0709, 0.3588, 0.8105], ["Sm", 0.7834, 0.4938, 0.3421], ["La", 0.7353, 0.4306, 0.6378], ["O", 0.2015, 0.2328, 0.692], ["O", 0.3955, 0.3116, 0.2491], ["O", 0.8099, 0.2644, 0.13], ["Sm", 0.57, 0.5969, 0.8653], ["O", 0.3536, 0.0037, 0.6322], ["La", 0.5999, 0.2614, 0.1386], ["Sm", 0.7264, 0.8882, 0.7519], ["Sm", 0.0431, 0.8777, 0.9048], ["O", 0.8605, 0.7995, 0.6179], ["O", 0.119, 0.5686, 0.3912], ["O", 0.1434, 0.3179, 0.4184], ["La", 0.1799, 0.1429, 0.5098], ["La", 0.7741, 0.7814, 0.1128], ["N", 0.7244, 0.9054, 0.9638], ["O", 0.4449, 0.2286, 0.7322], ["O", 0.7259, 0.6742, 0.2983], ["O", 0.6347, 0.4914, 0.478], ["O", 0.7247, 0.4634, 0.8364], ["O", 0.876, 0.3302, 0.4023], ["O", 0.9633, 0.7706, 0.2336], ["O", 0.7353, 0.0313, 0.6025], ["La", 0.8306, 0.0798, 0.0026], ["O", 0.1504, 0.4181, 0.1649], ["O", 0.9772, 0.1017, 0.5604], ["O", 0.9605, 0.2223, 0.914], ["O", 0.911, 0.5041, 0.1928], ["Sm", 0.1867, 0.6263, 0.8516], ["Sm", 0.8672, 0.1537, 0.7126], ["O", 0.8765, 0.564, 0.5139], ["O", 0.5095, 0.0732, 0.1625], ["N", 0.7735, 0.9513, 0.313], ["Sm", 0.0067, 0.9169, 0.6344], ["Sm", 0.0729, 0.9384, 0.2493], ["N", 0.1139, 0.5222, 0.6629], ["O", 0.6382, 0.1676, 0.9602], ["Sm", 0.2636, 0.4496, 0.3338], ["La", 0.3354, 0.7922, 0.0711], ["Sm", 0.5532, 0.991, 0.9821], ["N", 0.903, 0.9849, 0.8007], ["O", 0.9947, 0.9676, 0.0673], ["Sm", 0.3189, 0.1257, 0.2114], ["La", 0.3317, 0.4033, 0.6698], ["Sm", 0.3111, 0.1071, 0.8141], ["O", 0.9899, 0.5378, 0.9046], ["La", 0.8562, 0.7775, 0.4123], ["La", 0.8204, 0.4574, 0.0135], ["La", 0.3243, 0.395, 0.044], ["O", 0.6876, 0.6139, 0.0355], ["N", 0.1094, 0.8696, 0.4607], ["La", 0.5357, 0.6242, 0.2291], ["O", 0.9241, 0.3442, 0.6674], ["La", 0.5737, 0.9415, 0.3039], ["Sm", 0.5078, 0.6276, 0.5479], ["Sm", 0.1618, 0.6759, 0.5495], ["Sm", 0.5786, 0.3079, 0.8397], ["La", 0.3175, 0.8844, 0.4379], ["La", 0.4154, 0.8349, 0.7493], ["La", 0.8019, 0.1197, 0.4309], ["O", 0.6008, 0.1747, 0.4394], ["N", 0.5949, 0.7222, 0.7164], ["O", 0.3432, 0.0791, 0.3956], ["La", 0.9272, 0.631, 0.7212], ["O", 0.3791, 0.6738, 0.8918], ["Sm", 0.1098, 0.1296, 0.0155], ["N", 0.3898, 0.467, 0.481], ["N", 0.2899, 0.1968, 0.0013], ["O", 0.3792, 0.9332, 0.9309], ["O", 0.3318, 0.5955, 0.1911], ["La", 0.0813, 0.6162, 0.1807], ["O", 0.2498, 0.4465, 0.8651], ["O", 0.3389, 0.7231, 0.5872], ["O", 0.5292, 0.4004, 0.0001], ["O", 0.624, 0.431, 0.254], ["Sm", 0.5216, 0.3499, 0.4007], ["O", 0.5175, 0.4707, 0.7242], ["O", 0.6899, 0.2424, 0.6945], ["Sm", 0.5533, 0.1064, 0.6253], ["O", 0.546, 0.8177, 0.1409], ["O", 0.2624, 0.9095, 0.2249], ["N", 0.0833, 0.7613, 0.7396], ["O", 0.1531, 0.0179, 0.8666], ["O", 0.5598, 0.9868, 0.777]]}, "structure_after_r2scan": {"lattice_angstrom": [[12.187, 0.154, 0.039], [0.154, 11.57, 0.257], [0.039, 0.257, 11.202]], "sites_fractional": [["O", 0.4721, 0.7357, 0.385], ["O", 0.1631, 0.7365, 0.9983], ["Sm", 0.0108, 0.4425, 0.5139], ["La", 0.0064, 0.3048, 0.2423], ["N", 0.1181, 0.1269, 0.2431], ["La", 0.0715, 0.3711, 0.8229], ["Sm", 0.7703, 0.4798, 0.34], ["La", 0.7361, 0.4553, 0.6464], ["O", 0.1883, 0.2415, 0.7022], ["O", 0.3909, 0.3101, 0.2528], ["O", 0.7909, 0.227, 0.1781], ["Sm", 0.5654, 0.5818, 0.8838], ["O", 0.4867, 0.9352, 0.5414], ["La", 0.5929, 0.2464, 0.1523], ["Sm", 0.743, 0.8973, 0.7519], ["Sm", 0.0436, 0.8864, 0.9113], ["O", 0.8655, 0.8029, 0.613], ["O", 0.1132, 0.5807, 0.3851], ["O", 0.1328, 0.332, 0.4094], ["La", 0.1579, 0.1519, 0.492], ["La", 0.768, 0.7651, 0.112], ["N", 0.743, 0.906, 0.9649], ["O", 0.4392, 0.2149, 0.7127], ["O", 0.7159, 0.6724, 0.3056], ["O", 0.6218, 0.4867, 0.4843], ["O", 0.7072, 0.4389, 0.8483], ["O", 0.8803, 0.3311, 0.4104], ["O", 0.9601, 0.762, 0.2189], ["O", 0.7459, 0.0403, 0.588], ["La", 0.8318, 0.0823, 0.0044], ["O", 0.1469, 0.4263, 0.1563], ["O", 0.9708, 0.1116, 0.5241], ["O", 0.9698, 0.2757, 0.9893], ["O", 0.9018, 0.4916, 0.1913], ["Sm", 0.2234, 0.6527, 0.8212], ["Sm", 0.8594, 0.1718, 0.6715], ["O", 0.8621, 0.5672, 0.5082], ["O", 0.5045, 0.0615, 0.1748], ["N", 0.7627, 0.9351, 0.3067], ["Sm", 0.9992, 0.9265, 0.6181], ["Sm", 0.0843, 0.9278, 0.2571], ["N", 0.1, 0.5368, 0.6703], ["O", 0.6445, 0.1622, 0.9712], ["Sm", 0.2571, 0.4659, 0.3273], ["La", 0.3382, 0.7919, 0.0692], ["Sm", 0.5658, 0.9783, 0.9938], ["N", 0.9076, 0.0182, 0.7971], ["O", 0.9936, 0.9862, 0.0739], ["Sm", 0.3235, 0.1247, 0.2172], ["La", 0.3252, 0.3891, 0.675], ["Sm", 0.3125, 0.1092, 0.8417], ["O", 0.9601, 0.5551, 0.9349], ["La", 0.8528, 0.7638, 0.4039], ["La", 0.818, 0.4368, 0.0142], ["La", 0.3283, 0.405, 0.046], ["O", 0.685, 0.597, 0.0479], ["N", 0.123, 0.8804, 0.4615], ["La", 0.5345, 0.6177, 0.2274], ["O", 0.9209, 0.3656, 0.6889], ["La", 0.5784, 0.9208, 0.3229], ["Sm", 0.4916, 0.6136, 0.5581], ["Sm", 0.1616, 0.687, 0.5401], ["Sm", 0.5724, 0.2939, 0.8304], ["La", 0.329, 0.8832, 0.4357], ["La", 0.4574, 0.8375, 0.7412], ["La", 0.7975, 0.1209, 0.3796], ["O", 0.6069, 0.165, 0.3984], ["N", 0.6047, 0.7104, 0.7251], ["O", 0.3211, 0.0823, 0.4199], ["La", 0.9395, 0.6407, 0.7346], ["O", 0.3963, 0.6849, 0.8987], ["Sm", 0.1058, 0.142, 0.0336], ["N", 0.3768, 0.4681, 0.4853], ["N", 0.2868, 0.2035, 0.0091], ["O", 0.3955, 0.9376, 0.9238], ["O", 0.3483, 0.5873, 0.1744], ["La", 0.0536, 0.6066, 0.1343], ["O", 0.2424, 0.4608, 0.8636], ["O", 0.3253, 0.7149, 0.6298], ["O", 0.514, 0.3868, 0.9988], ["O", 0.6118, 0.4208, 0.2583], ["Sm", 0.5123, 0.3451, 0.4123], ["O", 0.4962, 0.468, 0.7317], ["O", 0.6823, 0.2634, 0.665], ["Sm", 0.5682, 0.0986, 0.5997], ["O", 0.5512, 0.8123, 0.1338], ["O", 0.2695, 0.9106, 0.2262], ["N", 0.0751, 0.7751, 0.7382], ["O", 0.1604, 0.0194, 0.889], ["O", 0.5791, 0.9904, 0.7768]]}, "run_times": ["r²SCAN and HSE06 on the channel's crystal in our DFT code (8 atoms): 26 s on 16 vCPUs (Intel Xeon).", "melt, quench and vibrations of the glass with PET-MAD, 6 runs (90 atoms): 851 to 1,238 s each on 4 vCPUs (AMD EPYC, Intel Xeon).", "r²SCAN relaxation of the glass in our DFT code, 6 runs (90 atoms): 146 to 1,116 s each on 16 vCPUs (AMD EPYC, Intel Xeon).", "levels of the glass in our DFT code, once with HSE06 and twice with dielectric-dependent PBE0, 6 runs (90 atoms): 323 to 559 s each on 16 vCPUs (AMD EPYC).", "melt and quench of the insulator on the channel with PET-MAD, 10 runs (207 atoms): 811 to 1,069 s each on 16 vCPUs (AMD EPYC, Intel Xeon).", "r²SCAN relaxation of the stack in our DFT code, 10 runs (207 atoms): 183 to 457 s each on 16 vCPUs (AMD EPYC, Intel Xeon)."]}